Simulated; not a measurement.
{"formula": "RbI", "space_group": "Fm-3m", "property": "the electronic and static permittivities, Born charges and optical vibrations at Γ", "method": {"name": "the dielectric response, starting from the crystal as relaxed in PBE+D3", "program": "our DFT code", "run_in": "PBE+D3", "as_run": ["Our DFT code calculated the response to a field and the vibrations at Γ by perturbation theory in PBE+D3, for the relaxed crystal."], "by_quantity": ["birefringence: PBE+D3, of the electrons alone, at long wavelengths; in size", "refractive index: PBE+D3, of the electrons alone, at long wavelengths"], "in_general": "Perturbation theory gives the electronic permittivity and, except in most magnets, the Born charges. Where it can't take the ground state's functional, another stands in. Harmonic vibrations give the ions' part. Against measurements, r²SCAN's electronic permittivity was typically 5% off (HSE06's 2%), at worst 31% high or 66% low, and the top frequency 3%. Across 120 crystals, r²SCAN's static permittivity was typically 4% off below 20, and 21% above. Our DFT code gives the electrons' response and force constants. A repeat uses VASP. Our own scripts take slopes where runs give only forces or Berry phases, impose symmetry and sum rules, find the modes, and apply Gonze and Lee's formulas."}, "notes": ["Our DFT code calculated the response to a field and the vibrations at Γ by perturbation theory in PBE+D3, for the relaxed crystal."], "values": {"electronic_permittivity": 2.81, "static_permittivity": 5.1, "refractive_index": 1.677, "birefringence": 0, "lowest_optical_vibration_at_Γ_in_cm⁻¹": 77, "highest_vibration_at_Γ_without_the_longitudinal_shift_in_cm⁻¹": 77, "highest_vibration_at_Γ_with_the_longitudinal_shift_in_cm⁻¹": 103}, "structure": {"cell": {"a": 7.322}, "sites": [["Rb", "4a", 0, 0, 0], ["I", "4b", 0.5, 0.5, 0.5]], "relaxed_in": "PBE+D3", "starting_structure": "a measured one from the Crystallography Open Database"}, "notes_on_the_results": {"notes": ["Electronic permittivity ε∞, with the ions held: 2.81. Well below the gap and above the vibrations, the mean gives a refractive index of 1.677.", "Born charges in e, as means over directions: Rb +1.16, I −1.16.", "Static permittivity, with the ions free and the cell held: 5.06. The ions' part comes from the vibration at 77 cm⁻¹, whose kinetic energy is 60% Rb and 40% I.", "Optical vibrations at Γ, without the longitudinal shift, in cm⁻¹: 77* (×3). Those marked * are infrared-active. With the field that a long polar wave brings, the highest frequency in any direction is 103 cm⁻¹."]}, "run_times": {"this_calculation": ["Our DFT code, PBE+D3 DFPT Γ-point phonons, permittivity and Born charges with their ground state (2 atoms, 5×5×5 k-mesh, 6×6×6 k-mesh for the field's response in a reduced basis): 32 s on 4 vCPUs (Intel Xeon)."]}}